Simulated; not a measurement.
{"formula": "NdPS", "space_group": "Pnma", "property": "point defect", "of": {"defect": "Nd vacancy", "site": ["Nd", "4c", 0.0164, 0.25, 0.148]}, "method": {"name": "HSE06 supercell at one k-point, with the atoms held where r²SCAN left them after a search in PBEsol, and corrected for its size", "program": "VASP 6.6.1, with our DFT code for the band gap and the permittivities, and pydefect 0.10.1 for the correction"}, "notes": ["The remaining notes are on the crystal's structure and ground state.", "Nd is calculated as trivalent, with its 4f electrons held in the core, so their moment and levels are left out. Its PAW file is pslibrary's, regenerated with an added f projector that was set by agreement with VASP."], "caution": "Some of these results are doubtful; see the notes after them.", "values": {"host_band_gap_eV": 0.76, "stable_charges": [0, -1, -2], "further_charges_may_be_stable": true, "transition_levels": [{"charges": "0/-1", "above_valence_band_eV": null, "below_conduction_band_eV": null}, {"charges": "-1/-2", "above_valence_band_eV": 0.74, "below_conduction_band_eV": 0.02}]}, "structure": {"cell": {"a": 5.586, "b": 5.517, "c": 17.196}, "sites": [["Nd", "4c", 0.0164, 0.25, 0.148], ["Nd", "4c", 0.483, 0.25, 0.8626], ["P", "8d", 0.1949, 0.5451, 0.9972], ["S", "4c", 0.0124, 0.25, 0.3175], ["S", "4c", 0.4844, 0.25, 0.6894]], "relaxed_in": "r²SCAN", "starting_structure": "a calculated one from the Materials Project"}, "ground_state": {"method": "r²SCAN", "program": "our DFT code", "energy_above_hull_meV_per_atom": 0, "magnetic_order_without_4f_moments": "none"}, "notes_on_the_results": {"notes": ["Charges from +3 to −3 were calculated, in a supercell of 96 atoms whose images lie 11.2 Å apart. There, at one mean-value k-point, away from Γ, VASP relaxed 14 defect structures with PBEsol, and then, with r²SCAN, the best at each charge that the defect held. A relaxation stops, often at its first step in the second functional, once it is predicted to gain under 4 meV more in the first or 8 meV in the second, and that gain is counted. One that runs out of steps may have up to 50 meV left. The size correction (after Kumagai and Oba) uses a static permittivity of 15.6 to 17.6 by axis. Of two sites it is on the one that is lowest at a charge of +1, by 0.20 eV in PBEsol. Its other charges were started only there, and on another site its levels may differ.", "VASP then ran HSE06 on four of the defect's structures and on the perfect cell, with the atoms held. Those are the states that were stable in r²SCAN or might become so, and the hybrid hasn't tested any other charge. The valence-band top is the perfect cell's highest level, moved by r²SCAN's step from its k-point to the true top, and the gap of 0.8 eV is HSE06's by our DFT code. The 4f electrons of Nd are held in the core, so any band edge, level or trapping that they would bring is left out.", "A carrier is widely spread in the hybrid. In so small a cell its exchange with itself and the size correction then make its level too deep, so that isn't settled. In our tests such acceptors came out 0.15 to 0.35 eV deeper than measured.", "As the Fermi level rises through the gap, the defect's charge goes from 0 to −1, then −2. (0/−1) isn't settled, and came out 0.24 eV above the valence-band top and 0.52 eV below the conduction-band bottom. (−1/−2) lies 0.74 eV above the valence-band top and 0.02 eV below the conduction-band bottom. No positive state was found to be stable in the gap.", "Counting from the valence-band top, the study from r²SCAN's energies, in the same gap, has (0/−1) not settled.", "At a charge of 0, with one unpaired electron, its 5 nearest S (at first 2.83 to 2.91 Å away) move about 0.05 Å outwards, and its 4 nearest P (at first 2.98 to 3.22 Å away) move by up to 0.2 Å outwards and 0.7 Å inwards. At a charge of −1, its 5 nearest S (at first 2.83 to 2.91 Å away) move about 0.05 Å outwards, and its 4 nearest P (at first 2.98 to 3.22 Å away) move by up to 0.2 Å outwards and 0.6 Å inwards. At a charge of −2, with one unpaired electron and 40% of the atoms' spin on two P, its 5 nearest S (at first 2.83 to 2.91 Å away) move about 0.05 Å outwards, and its 4 nearest P (at first 2.98 to 3.22 Å away) move by up to 0.1 Å outwards and 0.2 Å inwards.", "At a charge of 0 a carrier has a wide orbital, which in so small a cell gains up to 0.06 eV too much by exchange with itself, so it may be bound that much less. At a charge of 0 the structure wasn't relaxed in the hybrid, and may spread the hole too far in so polar a crystal, so its level may be deeper.", "That near the conduction-band bottom, and at so high a charge, (−1/−2) may not lie in the gap at all, given the error of the correction for the cell's size.", "The study in r²SCAN has these doubts, which the hybrid hasn't tested. Two or more of the vacancy's holes can bond the anions around it in many ways, and the search began from few of those. In our tests on cations' vacancies a wider one lowered some states by over 1 eV, and changed the stable charges of 25 of 38, mostly by adding a positive one low in the gap. So at the charges that hold that many holes the energy may be too high, and a stable charge or a level may be missing or wrong.", "The remaining notes are on the crystal's structure and ground state.", "Learned potentials relaxed some other structures of this formula and put them higher, and DFT didn't calculate them, so one may still be lower.", "In r²SCAN, a gap as narrow as this crystal's is often half the real one, or less."], "on_the_method": {"known_error": "This sort of defect wasn't checked systematically, but donors' levels deeper than 0.1 eV were 0.3 eV from measured ones on average, and anion vacancies' 0.5 eV."}}, "run_times": {"this_property": ["Our DFT code, r²SCAN single point (24 atoms, 18 k-points): 12 s on 4 vCPUs (AMD EPYC).", "Our DFT code, HSE06 single point with band energies (24 atoms, 36 k-points, bands at 5 k-points): 7.1 min on 32 vCPUs (AMD EPYC).", "Our DFT code, r²SCAN single point with band energies (24 atoms, 36 k-points, bands at 4 k-points): 25 s on 4 vCPUs (AMD EPYC).", "Our DFT code, r²SCAN DFPT Γ-point phonons, permittivity and Born charges with their ground state (24 atoms, 50 k-points, 6×6×6 k-mesh for the field's response in a reduced basis): 22 min on 16 vCPUs (AMD EPYC).", "pydefect, finite-size charge corrections, 31 runs: 2 to 4 s each on 4 vCPUs (AMD EPYC), summing to 76 s.", "Its runs, timed or not, include those on the perfect crystal, and the semilocal search for the defect's structures."]}}